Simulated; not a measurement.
{"film": "amorphous Y₂O₃", "gas": "Ar", "method": "Plane-wave PAW DFT in VASP 6.6.1, at Γ, in fixed periodic cells with one neutral molecule or atom of the gas. The learned potential PET-MAD-S 1.6, with D3, proposed the sites and paths, and chose the optimiser's steps. Any structure here was then relaxed on r²SCAN+rVV10's own forces, with a cutoff of 400 eV and VASP's standard PAW datasets for most non-metals. Those settings also gave the vibrations, and leave multiple bonds such as N₂'s about 1% too long. Energies are single points at those structures, with more accurate datasets and a cutoff of 600 eV, in r²SCAN+rVV10, rev-vdW-DF2, PBE0-D3(BJ) and r²SCAN. The last lacks long-range dispersion, and any of them may prefer another site or path than the first's. Spin is assumed to be absent. Energies have no zero-point or thermal term, unless they say so.", "cells": "The film is modelled by 6 periodic cells, with no surface, which were chosen from 12 for a low energy and a wide gap. First the learned potential PET-MAD-S 1.6 quenched them from the melt at a median of about 600 K/ps, with springs to keep hot anions from pairing. r²SCAN, in an earlier build of our DFT code, then aged each by keeping whichever of over 100 local disturbances lowered it, and r²SCAN+rVV10 relaxed it to zero stress. This case tried 5 of them, with their atoms relaxed again in VASP.", "check_against_measurements": "This case has no verdict of its own. r²SCAN+rVV10's medians, with zero-point energy, were compared with measurements by marks that were set beforehand. Plain, melt-quenched amorphous SiO₂ passes, against silica glass. For He, Ne, H₂, O₂, Ar and N₂ the barriers to diffusion are off by 0.11 eV (14%) on average, and the permeabilities, at 200 to 1,000 °C, by a factor of 5. With Kr too, the permeabilities' activation energies are off by 0.16 eV (19%). Ar's barriers are too high, and O₂'s and N₂'s too low. SiO₂ of ordinary density that was built by bond switching is too open: its permeabilities are about 30 times too high, and their activation energies just miss their mark of 25%. A looser set of four barriers to diffusion, whose real films may differ from these cells, is off by 44%, and misses its mark of 35%. He's in amorphous ZrSiO₄ is within 1%, and water's is too low by under 10% in SiO₂ and by about a quarter in porous SiCOH, but H₂'s in hydrogenated carbon is six times too high. Against membranes that probably have pores or defects, with no mark, the activation energies of He and H₂ in SiC:H are six to eight times too high, and in the most methylated SiCOH, He's is about 20% too high and CO₂'s a third of the measured one. So a deposited film may pass a gas far more easily than these cells do.", "known_errors": "These are of the barrier to permeation in r²SCAN+rVV10, with percentages of the values' mean size. A case's cells scatter by 0.42 eV (37%) on average, as a standard deviation, so a median of five is itself rough. In cells of 22 films, nearly all of light elements, eight k-points or single points in a second code (our DFT code) each moved it by under 0.01 eV (under 1%) on average. Relaxing at the final settings moved it by 0.02 eV (1%), mostly through one cell that fell by a fifth. In the learned potential, eight copies of the cell with one molecule lowered it by 0.04 eV (3%) on average, and by up to 0.12 eV, in the 20 that converged. A harder search from another seed gave the same value, to 0.03 eV, in 24 of 28 cells, a lower one in two, a higher one in one, and no path in one. ", "film_alone": {"atoms_in_a_cell": {"O": 63, "Y": 42}, "density_g_per_cm3": 5.09, "median_gap_at_Γ_eV": {"r²SCAN+rVV10": 4.14, "rev-vdW-DF2": 3.66, "PBE0-D3(BJ)": 5.94, "r²SCAN": 4.21}}, "definitions": "A cell's path is the lowest that was found on which the gas can go on without end, in any one direction, through the periodic film. A window is a narrow place between two voids, and a top is a maximum of the energy along a path. The barrier to permeation is the highest top's energy minus the free gas's, and is negative where the whole path lies below that. The barrier to diffusion is that top's energy minus the cell's lowest site's, for a gas that has come to equilibrium among the sites. The gas has to stay whole, with no new covalent bond, though it may bind to a metal's ion, and H₂O, NH₃, HF and H₂ to any cation. Nothing here includes pinholes, cracks, grain boundaries, pores wider than a cell or transport after a reaction, any of which can carry far more in a real film. The potential searched the windows, dropping any hop in which the gas reacts, and it alone shows that a path joins up. DFT converged those of its tops that could be the highest, and their rivals, and then relaxed to both sides of the highest. A ring is a loop of the film's bonds at that top. The gas is followed in straight lines from the top to the minima on both sides, and may cross the smallest ring well before or after the top, which counts only if that ring is still whole. A larger ring is also named if one was found around the gas at the top. A top's lowest vibration is taken for the one along the path, and is left out. The gas's vibrations are harmonic, with the film held. One whose force constant is negative or under 0.05 eV/Å² is listed as soft, and is raised to that wherever it's used. The film's strain energy is that of its atoms as they stand, with the gas taken away, minus the relaxed film's. Two of the film's atoms count as bonded up to 0.33 Å beyond their covalent radii's sum, but not a metal to a metal, Si or Ge, nor two cations that only share an edge. A bond is listed as broken or made only if their distance also changes by more than 0.5 Å.", "cells_with_a_value": 5, "doubts": ["Some of these results are doubtful; see the notes after them."], "median_barrier_to_permeation_eV": {"r²SCAN+rVV10": 3.88, "rev-vdW-DF2": 3.9, "PBE0-D3(BJ)": 3.8, "r²SCAN": 4.15}, "methods_with_dispersion_agree_on_that": {"on_the_sign": true, "spread_eV": 0.1, "as_a_percent_of_r²SCAN+rVV10's": 3}, "median_barrier_to_diffusion_eV": {"r²SCAN+rVV10": 2.8, "rev-vdW-DF2": 2.65, "PBE0-D3(BJ)": 2.86, "r²SCAN": 2.82}, "r²SCAN+rVV10's_medians_with_the_gas's_zero-point_energy_eV": {"permeation": 3.91, "diffusion": 2.8}, "rough_permeability": {"about": "By transition-state theory at each cell's highest top alone: (kT/h) × (q_top/q_gas) × exp(−E/kT) × L²/(3V) ÷ RT. E is the barrier to permeation with no zero-point energy, L the path's repeat and V the cell's volume. q_top is the partition function of the gas's vibrations there, less the lowest, and q_gas the free ideal gas's in a unit volume, both from the bottoms of their wells. Every method takes r²SCAN+rVV10's vibrations. For a dilute gas, the flux through a film is this times the difference in pressure, divided by the thickness. It leaves out other paths and tops, tunnelling, the film's own motion and any change in the film on heating. It's therefore uncertain by a power of ten at best, and by many where the barrier is high, the film is cold or the cells differ.", "median_log10_of_mol_per_m_s_Pa": {"25 °C": {"r²SCAN+rVV10": -80.3, "rev-vdW-DF2": -80.5, "PBE0-D3(BJ)": -78.9, "r²SCAN": -84.9}, "200 °C": {"r²SCAN+rVV10": -55.9, "rev-vdW-DF2": -56.0, "PBE0-D3(BJ)": -55.0, "r²SCAN": -58.8}, "400 °C": {"r²SCAN+rVV10": -43.6, "rev-vdW-DF2": -43.6, "PBE0-D3(BJ)": -42.9, "r²SCAN": -45.6}}, "r²SCAN+rVV10's_in_each_cell": {"25 °C": [-84.0, -82.1, -76.6, -65.8, -80.3], "200 °C": [-58.2, -57.0, -53.6, -46.8, -55.9], "400 °C": [-45.2, -44.2, -41.9, -37.2, -43.6]}}, "by_cell": {"cell 1": {"search": "The potential tried 70 windows and relaxed 228 hops among 97 sites, in 80,210 force calls. The path repeats after 11.5 Å. DFT was run at 3 of its 14 tops, and at 4 of rival paths.", "highest_top": {"energy_above_the_free_gas_eV": {"r²SCAN+rVV10": 4.09, "rev-vdW-DF2": 4.1, "PBE0-D3(BJ)": 4.16, "r²SCAN": 4.4}, "r²SCAN+rVV10": {"it_is": "a converged saddle", "zero-point_energy_above_the_free_gas's_eV": 0.03, "gas's_wavenumbers_per_cm": [210, 300], "nearest_contacts_Å": "Ar···O 2.61, Ar···O 2.64, Ar···Y 2.68, Ar···O 2.72, Ar···Y 2.77, Ar···Y 2.77", "gas's_Bader_charge": -0.08, "from_its_centre_to_the_untouched_film's_nearest_atom_Å": 1.71, "film's_largest_move_Å": "Y 1.00", "film's_strain_energy_eV": 2.42, "film's_bonds_changed": {"broken": {"Y–O": 4}, "made": {"Y–O": 3}}, "film's_atoms_within_4_Å_of_that_centre": "O -2.44 0.65 -0.66; O 2.21 0.00 1.44; Y -1.30 -0.44 -2.30; O 1.35 -0.94 -2.17; Y 0.54 1.27 2.40; Y 1.46 -1.98 1.28; Y 2.79 0.15 -0.69; O -0.19 2.76 0.92; O -1.87 -2.25 -0.54; Y -2.77 -0.80 0.89; O -1.67 0.27 2.55; Y -1.45 2.62 -0.91; O -0.60 1.62 -2.76; O -0.39 -2.73 1.98; O 2.57 2.22 -1.41; O 3.10 -2.33 -0.09; O 0.87 -0.42 3.84"}}, "barrier_to_diffusion_eV": {"r²SCAN+rVV10": 2.8, "rev-vdW-DF2": 2.65, "PBE0-D3(BJ)": 2.98, "r²SCAN": 2.82}, "the_step_across_that_top_in_r²SCAN+rVV10": {"gas's_move_Å": 0.9, "film's_largest_move_Å": 1.6, "top_above_the_minima_on_its_two_sides,_at_the_relaxations'_settings_eV": [0.78, 0.39]}}, "cell 2": {"search": "The potential tried 72 windows and relaxed 164 hops among 87 sites, in 75,628 force calls. The path repeats after 16.2 Å. DFT was run at 4 of its 19 tops, and at 2 of rival paths.", "highest_top": {"energy_above_the_free_gas_eV": {"r²SCAN+rVV10": 4.0, "rev-vdW-DF2": 4.02, "PBE0-D3(BJ)": 3.82, "r²SCAN": 4.28}, "r²SCAN+rVV10": {"it_is": "a structure that was relaxed across the path, where the energy was still rising", "zero-point_energy_above_the_free_gas's_eV": 0.03, "gas's_wavenumbers_per_cm": [250, 290], "nearest_contacts_Å": "Ar···O 2.43, Ar···O 2.58, Ar···O 2.63, Ar···Y 2.64, Ar···Y 2.65, Ar···Y 2.80", "gas's_Bader_charge": -0.07, "from_its_centre_to_the_untouched_film's_nearest_atom_Å": 1.89, "film's_largest_move_Å": "O 0.85", "film's_strain_energy_eV": 1.8, "part_of_that_which_stays_once_the_film_is_relaxed_without_the_gas_eV": 0.06, "film's_bonds_changed": {"broken": {"Y–O": 4}, "made": {"Y–O": 2}}, "film's_atoms_within_4_Å_of_that_centre": "O 1.60 -1.59 -0.91; O 1.25 1.95 1.14; O -2.44 0.97 0.11; Y -0.69 2.54 0.21; Y -0.83 -1.03 2.30; Y 2.76 0.42 0.13; O -0.96 -1.30 -2.31; O -1.65 -2.27 0.52; O -0.36 1.87 -2.20; Y -2.68 -0.92 -0.93; Y -0.08 -2.91 -1.03; Y 0.94 -0.08 -2.94; O 2.40 1.36 -1.84; O -2.09 0.77 3.00; O 3.27 -0.71 1.92; O 0.51 -0.29 3.89"}}, "barrier_to_diffusion_eV": {"r²SCAN+rVV10": 2.91, "rev-vdW-DF2": 2.83, "PBE0-D3(BJ)": 2.86, "r²SCAN": 2.91}, "the_step_across_that_top_in_r²SCAN+rVV10": {"gas's_move_Å": 0.5, "film's_largest_move_Å": 0.9, "top_above_the_minima_on_its_two_sides,_at_the_relaxations'_settings_eV": [0.34, 0.72]}}, "cell 3": {"search": "The potential tried 70 windows and relaxed 187 hops among 87 sites, in 74,214 force calls. The path repeats after 11.9 Å. DFT was run at 11 of its 27 tops, and at 5 of rival paths.", "highest_top": {"energy_above_the_free_gas_eV": {"r²SCAN+rVV10": 3.67, "rev-vdW-DF2": 3.69, "PBE0-D3(BJ)": 3.57, "r²SCAN": 3.96}, "r²SCAN+rVV10": {"it_is": "a converged saddle", "zero-point_energy_above_the_free_gas's_eV": 0.03, "gas's_wavenumbers_per_cm": [180, 260], "nearest_contacts_Å": "Ar···O 2.66, Ar···O 2.68, Ar···O 2.69, Ar···Y 2.69, Ar···Y 2.97, Ar···O 2.98", "gas's_Bader_charge": -0.07, "from_its_centre_to_the_untouched_film's_nearest_atom_Å": 1.61, "film's_largest_move_Å": "O 1.39", "film's_strain_energy_eV": 2.62, "film's_bonds_changed": {"broken": {"Y–O": 3}, "made": {"Y–O": 4}}, "film's_atoms_within_4_Å_of_that_centre": "O 2.19 -0.91 1.21; O -0.49 2.43 -1.02; O -2.61 -0.08 -0.66; Y 0.28 -1.68 2.09; Y -1.57 0.80 -2.40; O 2.12 0.31 -2.07; Y 1.66 2.22 -1.22; O -1.63 -0.43 2.67; O -1.09 -1.50 -2.55; Y -2.14 -2.30 -0.74; Y -2.90 0.85 1.25; Y 3.24 -1.07 -0.77; Y 2.10 1.27 2.54; O 1.00 -3.42 0.92; Y 0.93 -1.16 -3.37; O -1.68 -2.99 1.41; O 1.02 -0.44 3.64; O 2.89 2.45 0.52; O 0.87 3.14 2.08; O -2.08 2.68 2.03"}}, "barrier_to_diffusion_eV": {"r²SCAN+rVV10": 2.43, "rev-vdW-DF2": 2.35, "PBE0-D3(BJ)": 2.33, "r²SCAN": 2.42}, "the_step_across_that_top_in_r²SCAN+rVV10": {"gas's_move_Å": 2.1, "film's_largest_move_Å": 1.2, "smallest_ring_found_that_the_gas_passes_through": "Y₅O₅", "top_above_the_minima_on_its_two_sides,_at_the_relaxations'_settings_eV": [0.18, 0.44]}}, "cell 4": {"search": "The potential tried 71 windows and relaxed 30 hops among 43 sites, in 16,030 force calls. The path repeats after 11.6 Å. DFT was run at 1 of its 4 tops, and at 0 of rival paths.", "highest_top": {"energy_above_the_free_gas_eV": {"r²SCAN+rVV10": 3.02, "rev-vdW-DF2": 3.07, "PBE0-D3(BJ)": 2.94, "r²SCAN": 3.29}, "r²SCAN+rVV10": {"it_is": "a converged saddle", "zero-point_energy_above_the_free_gas's_eV": 0.03, "gas's_wavenumbers_per_cm": [220, 330], "nearest_contacts_Å": "Ar···O 2.38, Ar···Y 2.57, Ar···O 2.60, Ar···O 2.75, Ar···O 2.76, Ar···Y 2.82", "gas's_Bader_charge": -0.06, "from_its_centre_to_the_untouched_film's_nearest_atom_Å": 1.91, "film's_largest_move_Å": "O 0.55", "film's_strain_energy_eV": 1.17, "film's_bonds_changed": {"broken": {"Y–O": 1}}, "film's_atoms_within_4_Å_of_that_centre": "O -0.68 -1.82 1.37; Y 1.07 2.23 -0.70; O -1.93 -0.50 -1.67; O 2.03 1.51 1.10; O 1.36 0.79 -2.27; Y 1.02 0.21 2.62; O -0.93 2.74 0.03; Y 0.17 -0.99 -2.78; O 0.93 -2.70 -1.25; Y -2.55 -1.93 0.15; Y 1.21 -2.96 1.06; Y -3.09 1.32 -0.79; O 2.03 -1.74 2.58; O -0.34 1.89 3.22; O -3.85 -0.28 0.80"}}, "barrier_to_diffusion_eV": {"r²SCAN+rVV10": 2.64, "rev-vdW-DF2": 2.57, "PBE0-D3(BJ)": 2.48, "r²SCAN": 2.62}, "the_step_across_that_top_in_r²SCAN+rVV10": {"gas's_move_Å": 4.1, "film's_largest_move_Å": 1.2, "smallest_ring_found_that_the_gas_passes_through": "Y₄O₄", "larger_ring_found_around_the_gas_at_the_top": "Y₅O₅", "top_above_the_minima_on_its_two_sides,_at_the_relaxations'_settings_eV": [0.92, 1.93]}}, "cell 5": {"search": "The potential tried 70 windows and relaxed 204 hops among 84 sites, in 73,611 force calls. The path repeats after 11.8 Å. DFT was run at 2 of its 7 tops, and at 2 of rival paths. It found a dip beside the highest, and so searched on beyond that.", "highest_top": {"energy_above_the_free_gas_eV": {"r²SCAN+rVV10": 3.88, "rev-vdW-DF2": 3.9, "PBE0-D3(BJ)": 3.8, "r²SCAN": 4.15}, "r²SCAN+rVV10": {"it_is": "the highest of a few structures that were relaxed across the path, as no saddle converged near the proposed one", "zero-point_energy_above_the_free_gas's_eV": 0.03, "gas's_wavenumbers_per_cm": [190, 290], "nearest_contacts_Å": "Ar···O 2.68, Ar···Y 2.69, Ar···O 2.69, Ar···Y 2.70, Ar···O 2.76, Ar···O 2.81", "gas's_Bader_charge": -0.07, "from_its_centre_to_the_untouched_film's_nearest_atom_Å": 1.69, "film's_largest_move_Å": "O 1.33", "film's_strain_energy_eV": 2.42, "part_of_that_which_stays_once_the_film_is_relaxed_without_the_gas_eV": 0.56, "film's_bonds_changed": {"broken": {"Y–O": 8}, "made": {"Y–O": 6}}, "film's_atoms_within_4_Å_of_that_centre": "O -1.04 -2.41 -0.51; Y 2.05 1.42 -1.01; O -0.18 0.61 2.62; Y -0.81 -1.68 1.94; O 0.75 0.53 -2.60; O 2.60 -0.73 -0.77; Y 1.02 -1.81 -1.91; O -2.42 1.41 -0.75; O -2.58 -0.74 1.16; Y -2.60 -0.94 -1.20; Y -2.11 1.41 1.64; O -0.16 3.08 -1.08; O 2.43 1.94 1.05; Y -1.22 1.85 -2.72; O 1.41 -1.81 2.67; O 1.64 -3.34 -0.19; Y 2.98 -2.03 1.09; Y 1.43 2.13 3.02"}}, "barrier_to_diffusion_eV": {"r²SCAN+rVV10": 3.35, "rev-vdW-DF2": 3.26, "PBE0-D3(BJ)": 3.02, "r²SCAN": 3.29}}}, "notes_on_the_results": {"doubts": ["The search in cell 1 stopped at its limit, so a lower path is more likely to have been missed there.", "Across cell 2's highest top the gas's centre moves only 0.5 Å, so there it only turns or shifts, and a lower path may avoid that.", "At cell 2's highest top, no saddle was accepted, and the energy was still rising along the proposed direction, so that value could be too low or too high.", "The search in cell 2 stopped at its limit, so a lower path is more likely to have been missed there.", "In cell 3, r²SCAN+rVV10 confirmed no saddle at 2 of the path's tops, and slid well aside and below the proposal there, so the value may be too low.", "The search in cell 3 stopped at its limit, so a lower path is more likely to have been missed there.", "The relaxations from the two sides of cell 5's highest top ended in about the same place, so DFT hasn't shown what it joins.", "The search in cell 5 stopped at its limit, so a lower path is more likely to have been missed there."]}, "run_times": ["r²SCAN+rVV10 relaxation and vibrations of the free gas, in VASP (1 atoms): 98 s on 16 vCPUs (Intel Xeon).", "single points in r²SCAN+rVV10, then rev-vdW-DF2, then r²SCAN, then PBE0-D3(BJ), in VASP, 16 runs (1 to 106 atoms): 177 to 4,622 s each on 16 vCPUs (AMD EPYC, Intel Xeon).", "r²SCAN+rVV10 relaxation of the film alone, in VASP, 15 runs (105 atoms): 367 to 4,942 s each on 16 vCPUs (AMD EPYC, Intel Xeon).", "the search for sites and paths with the learned potential PET-MAD-S 1.6, 5 runs (106 atoms): 2,371 to 9,485 s each on 16 vCPUs (AMD EPYC, Intel Xeon).", "r²SCAN+rVV10 relaxation of the gas at a site, in VASP, 10 runs (106 atoms): 343 to 641 s each on 16 vCPUs (AMD EPYC, Intel Xeon).", "r²SCAN+rVV10 search for the saddle at a top, in VASP, 35 runs (106 atoms): 526 to 9,690 s each on 16 vCPUs (AMD EPYC, Intel Xeon).", "r²SCAN+rVV10 relaxations from both sides of the highest top, in VASP, 6 runs (106 atoms): 1,217 to 3,132 s each on 16 vCPUs (AMD EPYC, Intel Xeon).", "single points in r²SCAN+rVV10, in VASP, 10 runs (105 atoms): 323 to 670 s each on 16 vCPUs (AMD EPYC, Intel Xeon).", "r²SCAN+rVV10 vibrations of the gas in the held film, in VASP, 10 runs (106 atoms): 679 to 1,076 s each on 16 vCPUs (AMD EPYC, Intel Xeon)."]}